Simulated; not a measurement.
{"formula": "Ba3Te2O9", "space_group": "P6_3/mmc", "property": "elastic stiffness", "method": {"name": "r²SCAN, from the stresses under strains of about 1% with the atoms relaxed, at 0 K", "program": "dft", "known_error": "In our tests of r²SCAN on semiconductors and insulators without moments, the bulk modulus was typically 6% from the measured one (167 crystals), and the shear modulus 4%, mostly too high (57)."}, "notes": ["The constants are the independent ones, in Voigt's notation, with x along a and y in the plane of a and b.", "The first three moduli are a polycrystal's, as Hill's means of Reuss's and Voigt's bounds, and they give the sound speeds and the Debye temperature. The hydrostatic bulk modulus is a single crystal's, in the limit of zero pressure. The minimum conductivity is Cahill's estimate of what vibrations alone would carry in the same solid fully disordered, at high temperature, and isn't the crystal's.", "An elastically stable crystal can still have unstable vibrations.", "The values leave out spin–orbit coupling.", "The remaining notes are on the crystal's structure and ground state.", "The gap in r²SCAN is typically 20 to 30% too narrow, by our tests."], "values": {"bulk_modulus_GPa": 75.7, "shear_modulus_GPa": 35.8, "young_modulus_GPa": 92.8, "poisson_ratio": 0.3, "elastically_stable": true, "elastic_constants_GPa": {"C11": 145, "C12": 59.7, "C13": 38.3, "C33": 125, "C44": 25.6}, "density_g_per_cm3": 6.27, "hydrostatic_bulk_modulus_GPa": 75.1, "bulk_modulus_bounds_GPa": [75.1, 76.3], "shear_modulus_bounds_GPa": [34.4, 37.3], "universal_anisotropy_index": 0.43, "bulk_over_shear_modulus": 2.11, "young_moduli_along_x_y_z_GPa": [116, 116, 111], "linear_compressibilities_along_x_y_z_per_TPa": [3.84, 3.84, 5.65], "longitudinal_sound_speed_km_per_s": 4.44, "transverse_sound_speed_km_per_s": 2.39, "mean_sound_speed_km_per_s": 2.67, "debye_temperature_K": 320, "minimum_lattice_thermal_conductivity_W_per_m_K": 0.83}, "structure": {"cell": {"a": 5.88, "c": 14.359}, "sites": [["Ba", "2c", "1/3", "2/3", 0.25], ["Ba", "4f", "1/3", "2/3", 0.5608], ["Te", "4e", 0, 0, 0.1495], ["O", "6h", 0.8572, 0.7144, 0.25], ["O", "12k", 0.1634, 0.3268, 0.0911]], "relaxed_in": "r²SCAN", "starting_structure": "a measured one from the Crystallography Open Database"}, "ground_state": {"method": "r²SCAN", "program": "dft", "energy_above_hull_meV_per_atom": 0, "magnetic_order": "none"}, "run_times": {"this_property": ["r²SCAN relaxation in a fixed cell for the elastic constants, 5 runs (28 atoms, 50 k-points): from 9 s (1 step) to 31 s (7 steps) on 16 vCPUs (AMD EPYC), summing to 98 s."]}}